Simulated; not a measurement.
{"formula": "Tl2Ca2PuO6", "space_group": "C2/m", "property": "relaxed structure and formation energy", "method": {"name": "r²SCAN", "program": "dft", "known_error": "On compounds of Pa to Cm in our tests, with or without rVV10, it missed over 50 measured formation enthalpies by 0.07 to 0.08 eV per atom and 147 volumes by 2.2% on average."}, "notes": ["A learned potential took the relaxation's first steps, and DFT finished it. No distortion of lower symmetry was looked for, except any that an order of spins or orbitals brings, so the crystal may be unstable against one.", "The values with spin–orbit coupling rest on a further run, with no atom moved and the spins started along c. All the others leave it out. With Pa to Cm we haven't tested the coupling's effect on the formation energy against measurement, and it can differ much between functionals and between programs.", "The hull is built from a list of measured and predicted phases of these elements, in the same method. Most of those were relaxed by a learned potential and then loosely by DFT, which in a few left the potential's cell as it was.", "In our tests the cohesive energies of Th to Cm missed by up to 1 eV per atom.", "Without spin–orbit coupling, which lowers free atoms of Tl, Pb, Bi and Po, the cohesive energy is too high.", "The density takes Pu's mass number as 244.", "A label such as O1 counts that element's sites, in the structure's order.", "The formation energy is relative to hcp Tl, fcc Ca, distorted δ-Pu (not its usual form, antiferromagnetic in r²SCAN, unlike the real metal) and O₂ molecules.", "Our list of phases has no other structure of this formula, so none was compared.", "A partly filled 5f shell has several states in r²SCAN, and a calculation can end in one that is up to 0.1 eV per atom above the lowest, with another gap and another ranking of the magnetic orders.", "The moments on plutonium are the spins alone, without the orbital moment, which opposes the spin and is usually as large or larger. The real moments on plutonium, and their order, may be quite different, or they may vanish.", "Plutonium has no stable isotope, so this crystal is radioactive.", "r²SCAN can choose the wrong magnetic order, or give one to a crystal that really has none."], "caution": "Some of these results are doubtful; see the notes after them.", "structure": {"cell": {"a": 6.04, "b": 10.21, "c": 6.71, "beta": 108.37}, "sites": [["Tl", "4g", 0, 0.1667, 0], ["Ca", "4h", 0, 0.3377, 0.5], ["Pu", "2c", 0, 0, 0.5], ["O", "4i", 0.2331, 0, 0.3147], ["O", "8j", 0.202, 0.1485, 0.6636]], "relaxed_in": "r²SCAN", "before_relaxation": {"source": "a calculated one from the Alexandria database", "space_group": "C2/m", "cell": {"a": 6.063, "b": 10.317, "c": 6.782, "beta": 107.26}, "sites": [["Tl", "4g", 0, 0.1678, 0], ["Ca", "4h", 0, 0.3357, 0.5], ["Pu", "2c", 0, 0, 0.5], ["O", "4i", 0.2331, 0, 0.3218], ["O", "8j", 0.2008, 0.1492, 0.6652]]}}, "values": {"formation_energy_eV_per_atom": -2.374, "energy_above_hull_meV_per_atom": 77, "cohesive_energy_eV_per_atom": 4.98, "band_gap_eV": 0.71, "gap_is_direct": false, "least_direct_gap_eV": 0.88, "density_g_per_cm3": 7.01, "volume_Å3_per_atom": 17.85, "magnetic_order": "ferromagnetic", "kind_of_order_is_decided_in_this_method": false, "net_moment_μB_per_formula_unit": 2.0, "formation_energy_with_spin_orbit_eV_per_atom": -2.391, "band_gap_with_spin_orbit_eV": 0.73, "dimensions_of_bonding": 3, "is_polar": false, "nearest_neighbours_Å": {"Pu–O": 2.04, "Ca–O": 2.36, "Tl–O": 2.73}, "neighbours": {"Tl": "6 O (2 at 2.73, 2 at 2.89 and 2 at 3.06 Å) and 3 Tl (1 at 3.40 and 2 at 3.47 Å)", "Ca": "6 O (2 at 2.36, 2 at 2.37 and 2 at 2.39 Å) [CaO₆ octahedron, angles 70 to 102°]", "Pu": "6 O (4 at 2.04 and 2 at 2.15 Å) [PuO₆ octahedron, angles 84 to 96°]", "O1": "1 Pu at 2.15 Å, 2 Ca at 2.37 Å and 2 Tl at 2.73 Å", "O2": "1 Pu at 2.04 Å, 2 Ca at 2.36 and 2.39 Å and 2 Tl at 2.89 and 3.06 Å"}, "shortest_distances_of_other_pairs_Å": {"Ca–Ca": 3.32, "Ca–Pu": 3.44, "Tl–Ca": 3.74, "Tl–Pu": 3.76}, "lowest_mixture_of_other_formulas": [{"formula": "Ca2Pu2O7", "space_group": "P-1", "share_of_atoms": 0.333, "formation_energy_eV_per_atom": -3.253, "structure_is_by_analogy": true}, {"formula": "Ca3PuO6", "space_group": "R-3", "share_of_atoms": 0.303, "formation_energy_eV_per_atom": -3.146, "structure_is_by_analogy": true}, {"formula": "Tl4O3", "space_group": "P2_1/m", "share_of_atoms": 0.212, "formation_energy_eV_per_atom": -0.727, "structure_is_from": "the Materials Project"}, {"formula": "Tl2CaO2", "space_group": "R-3m", "share_of_atoms": 0.151, "formation_energy_eV_per_atom": -1.706, "structure_is_by_analogy": true}], "energy_above_that_mixture_meV_per_atom": 77}, "notes_on_the_results": {"notes": ["The lowest orders that were compared lie within 1 meV per magnetic atom of each other, so in this method the crystal would order only below about 10 K, if at all, unless other pairs of spins couple more strongly.", "Through its 6 O, Tl shares edges with 3 Tl, 4 Ca and 2 Pu, and corners with 4 Ca and 2 Pu. Through its 6 O, Ca shares edges with 4 Tl, 3 Ca and 3 Pu, and corners with 4 Tl. Through its 6 O, Pu shares edges with 4 Tl and 6 Ca, and corners with 4 Tl.", "The magnetic order is undecided, since the lowest states are too close to rank with confidence.", "The gap depends on the order: in r²SCAN and on the same k-points, another state, with opposed spins and no net moment, has a gap that is 0.12 eV wider.", "The band gap is indirect, from the zone-boundary point k = (0, 1, 0.5) to the zone-boundary point k = (0, 0, 0.5). Both edges of the gap belong to the majority spin. The least direct gap within one spin lies at the zone-boundary point k = (0, 1, 0.5). r²SCAN puts the filled 5f levels of plutonium too high and the empty ones too low, so the real gap may be much wider than r²SCAN's, as it was by 1.5 to 2 eV in our tests of three dioxides. Here k is in the reciprocal axes of the conventional cell.", "Spin–orbit coupling changes the gap by at most a third, and on average narrows the direct gaps by under a third of the least one, so the bands are taken not to be inverted by it."]}, "run_times": {"relaxation_and_ground_state": ["The learned potential PET-OMat, first guess at the structure, which DFT may not use (11 atoms): 10 s on 4 vCPUs (Intel Xeon).", "r²SCAN single point, 7 runs (11 atoms): from 5 s (100 k-points, light settings) to 16 s (120 k-points, spin-polarised, light settings) on 4 vCPUs (AMD EPYC), summing to 88 s.", "r²SCAN single point, 14 runs (spin-polarised): from 7 s (22 atoms, 50 k-points, light settings) to 2.6 min (22 atoms, 48 k-points, light settings) on 16 vCPUs, summing to 7.8 min.", "r²SCAN relaxation (11 atoms, 100 k-points, spin-polarised, 8 steps): 34 s on 16 vCPUs (AMD EPYC).", "r²SCAN single point with band energies, 3 runs (11 atoms, 192 k-points, spin-polarised): from 13 s (bands at 38 k-points) to 62 s (bands at 196 k-points) on 16 vCPUs, summing to 1.7 min.", "r²SCAN single point with band energies (11 atoms, 63 k-points, bands at 15 k-points, spin-polarised): 16 s on 4 vCPUs (AMD EPYC).", "r²SCAN+SOC single point with band energies, 2 runs (11 atoms, 63 k-points): 49 s (bands at 15 k-points) and 2.1 min (with a search for the band edges over many further k-points) on 16 vCPUs (Intel Xeon).", "Together these used 3.6 vCPU-hours."]}}